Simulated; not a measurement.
{"formula": "Fr2MgFe(CN)6", "space_group": "Fm-3m", "property": "refractive index and optical absorption", "method": {"name": "r²SCAN by independent particles, moved to HSE06's gap, without excitons, local fields, phonons or spin–orbit coupling", "program": "dft"}, "notes": ["The onsets share the error of HSE06's gap. In our tests on eight compounds of Cr, Fe, Co or Ni without moments, HSE06's gap was always wider than the measured one, by 0.5 to 2.3 eV, about as much as it lay above plain r²SCAN's.", "The remaining notes are on the crystal's structure and ground state.", "Nearly all the compounds of Fr from which the hull is built are copies of like elements' compounds, so a missing competing phase is likelier than usual.", "The gap in r²SCAN is typically 20 to 30% too narrow, by our tests."], "caution": "Some of these results are doubtful; see the notes after them.", "structure": {"cell": {"a": 10.409}, "sites": [["Fr", "8c", 0.25, 0.25, 0.25], ["Mg", "4a", 0, 0, 0], ["Fe", "4b", 0.5, 0.5, 0.5], ["C", "24e", 0.3193, 0, 0], ["N", "24e", 0.2071, 0, 0]], "relaxed_in": "r²SCAN", "starting_structure": "a guess, made by putting other elements into another crystal's structure, with its cell estimated from like compounds, by learned potentials and a fit to DFT's volumes"}, "values": {"refractive_index_at_long_wavelengths": 1.77, "electronic_permittivity": 3.12, "refractive_index_at_589_nm": 1.79, "abbe_number": 39, "onset_of_direct_absorption_at_1_per_μm_eV": 6.04, "onset_above_band_gap_eV": 0.32, "onset_of_direct_absorption_at_10_per_μm_eV": 6.17, "direct_absorption_at_589_nm_per_μm": 0, "efficiency_of_an_ideal_solar_cell_0.5_μm_thick_by_direct_absorption_percent": 0.0}, "ground_state": {"method": "r²SCAN", "program": "dft", "energy_above_hull_meV_per_atom": 0, "magnetic_order": "none"}, "notes_on_the_results": {"notes": ["The shift to HSE06's gap, of 1.25 eV, is probably set by d or f levels. It would then be false for the other transitions, and this spectrum far from the real one.", "Every transition is moved up by 1.25 eV, which makes the least direct gap 6.00 eV, as in HSE06. The band gap in HSE06 is 5.72 eV, and without phonons nothing is absorbed between the two.", "The transition across r²SCAN's least direct gap, at X, is forbidden or nearly so: its Kane energy 2|p|²/m is under 0.01 eV. The first transition at that point whose mean Kane energy is 1 eV or more lies 0.53 eV higher.", "Up to 13 eV, the mean ε₂, smoothed by 0.1 eV, has 6 peaks, of which the lowest in energy and the most prominent are 4.7 at 6.4 eV, 2.5 at 7.5 eV, 4.9 at 9.1 eV and 4.3 at 12.7 eV.", "If this gap lies between the filled and the empty d levels of Fe, HSE06 may overstate it, since in pyrite it sets such levels over 1 eV farther apart than GW does (Zhang and Jiang, 2021, Front. Chem. 9, 747972). The onsets would then be too high, and the index too low."], "on_the_method": {"known_error": "In our test on pyrite, in which so large a shift was set by d levels, this method put the edge of absorption over 1 eV too high."}}, "run_times": {"this_property": ["HSE06 single point with band energies (16 atoms, 16 k-points, bands at 2 k-points): 7 s on 16 vCPUs (AMD EPYC).", "r²SCAN single point with independent-particle optics, 2 runs (16 atoms, 4×4×4 k-mesh): 21 s (1 k-point for the optics, 40 empty bands) and 3.2 min (62 empty bands, k·p interpolation between the k-points) on 4 vCPUs (Intel Xeon).", "Together these used 16 vCPU-minutes."]}}